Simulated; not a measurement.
{"formula": "NiAuIn4", "space_group": "P4/mmm", "property": "Mössbauer parameters", "of": {"nucleus": "197Au"}, "method": {"name": "r²SCAN", "program": "dft", "known_error": "Those of linear gold(I) were 11 to 38% too small, and those of square-planar gold(III) up to 1.9 mm/s off, most of all where the measured one is near zero."}, "notes": ["Spin–orbit coupling is left out, which can move the gradients at and beside Au and In. In our tests it moved some heavy elements' by next to nothing, and Bi's in Bi₂Se₃ by over half.", "The line was fitted to shifts from −1.47 to +2.45 mm/s, so one outside that range may be further off."], "values": {"sites": {"Au": {"isomer_shift_mm_per_s": null, "quadrupole_splitting_mm_per_s": -0.34, "Vzz_1e21_V_per_m2": -3.19, "asymmetry": 0, "Vzz_axis": "along c"}}}, "structure": {"cell": {"a": 4.45, "c": 6.503}, "sites": [["Ni", "1a", 0, 0, 0], ["Au", "1d", 0.5, 0.5, 0.5], ["In", "4i", 0, 0.5, 0.2305]], "relaxed_in": "r²SCAN", "starting_structure": "a calculated one from the Alexandria database"}, "ground_state": {"method": "r²SCAN", "program": "dft", "energy_above_hull_meV_per_atom": 2, "magnetic_order": "none"}, "notes_on_the_results": {"notes": ["The parameters are for atoms at rest. Velocities are for the γ ray of 77.3 keV. The splitting has the sign of eQVzz, for the ground level's tabulated quadrupole moment Q of +547 mb (Stone, IAEA, INDC(NDS)-0833, 2021).", "At Au the isomer shift comes out as +4.13 mm/s.", "At Au, a coarser mesh of k-points changes the quadrupole splitting by 0.06 mm/s.", "By Löwdin's projections in the DFT code, Au's d orbitals hold 9.60 electrons, and dxy + dx²−y² − (dxz + dyz)/2 − dz² is +0.02, with z along the axis of Vzz. These counts move charge from anions to cations, so they compare only between sites with like neighbours, and to about 0.03 electron. A positive imbalance makes Vzz more positive, but uneven p orbitals, which aren't counted, often outweigh it.", "The isomer shift is against a source in Pt, from the density at the nucleus by a straight line that is fitted to the measured shifts of 12 sites. It misses those by nearly a fifth of their range, so the shift isn't given as a value."]}, "run_times": {"this_property": ["r²SCAN single point with electric field gradients (6 atoms, 2,916 k-points): 49 s on 4 vCPUs (Intel Xeon).", "r²SCAN single point with electric field gradients on a coarser k-mesh as a check (6 atoms, 1,372 k-points): 20 s on 4 vCPUs (Intel Xeon).", "r²SCAN single point (6 atoms, 640 k-points): 16 s on 4 vCPUs (AMD EPYC).", "Together these used 5.7 vCPU-minutes."]}}